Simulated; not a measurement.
{"formula": "Ba2AgZn6Ga", "space_group": "C2/m", "property": "optical response and colour of a metal", "method": {"name": "r²SCAN", "program": "dft", "known_error": "In our tests on 21 metals, its reflectance near 633 nm missed the measured one by 4 percentage points in the median, but by 19 to 28 in copper, TiN and AuAl₂, and in an earlier test by 38 in VN."}, "notes": ["The spectrum is that of independent particles, without local fields or spin–orbit coupling. The free electrons' damping isn't calculated, but taken as 0.1 eV. The transitions between bands are smeared by 0.1 eV, and their lifetimes, which would smooth peaks and dips, are left out.", "A reflectance is a flat surface's at normal incidence, and the colour is that of its mirror reflection in daylight. They and ε are means over polarisations. The film is free-standing and has that mean ε, and the sunlight is AM1.5G. The sphere is far smaller than the wavelength, and a value for a range is a mean over photon energy.", "The lowest plasmon is taken as the first energy at which ε₁ rises through zero with an ε₂ under 2, or under 5 if that zero is sharp. The strongest peak of energy loss can lie far higher. Over 8 eV ε₁ often grazes zero, so the plasmon can be many eV wide, and another zero could have counted. Its energy hasn't been tested against measurement."], "caution": "The crystal's structure or ground state is in some doubt; see the notes after the results.", "structure": {"cell": {"a": 13.337, "b": 5.155, "c": 9.043, "beta": 132.2}, "sites": [["Ba", "4i", 0.25, 0, 0.812], ["Ag", "2a", 0, 0, 0], ["Zn", "4i", 0.2497, 0, 0.4305], ["Zn", "8j", 0.033, 0.2491, 0.288], ["Ga", "2d", 0, 0.5, 0.5]], "relaxed_in": "r²SCAN", "starting_structure": "a calculated one from the Alexandria database"}, "values": {"unscreened_plasma_energy_of_free_electrons_eV": 3.42, "least_unscreened_plasma_energy_over_polarisations_eV": 2.69, "polarisation_of_plasmon_and_onset": "in the direction in which the crystal conducts best", "lowest_plasmon_eV": 9.91, "interband_onset_eV": null, "reflectance_percent": {"450 nm": 57, "550 nm": 58, "633 nm": 61, "650 nm": 61}, "permittivity_at_633_nm": {"ε1": -6.8, "ε2": 17}, "interband_ε2": {"0.5 eV": 82, "0.75 eV": 59, "1 eV": 40, "1.25 eV": 30, "1.5 eV": 22, "2 eV": 16, "3 eV": 10, "5 eV": 4.2}, "plasmonic_quality_−ε1/ε2_at_633_nm": 0.41, "colour_CIELAB": {"L*": 81, "a*": 1, "b*": 1, "C*": 2}, "sunlight_absorbed_by_an_opaque_piece_percent": 36, "daylight_through_a_10_nm_film_percent": 28, "width_of_hyperbolic_range_eV": 0.0, "absorption_of_a_small_sphere_in_water_um2_per_um3": {"400 to 700 nm": 18, "700 to 1350 nm": 5.0}, "mean_interband_ε2_from_800_to_2500_nm": 44}, "ground_state": {"method": "r²SCAN", "program": "dft", "energy_above_hull_meV_per_atom": 88, "magnetic_order": "none"}, "notes_on_the_results": {"notes": ["The free electrons' plasma energy is 3.42 eV (4.0 along b, 3.5 at 4° from c and 2.7 nearly perpendicular to the bc plane). The plasmon is given for light polarised in the direction in which the crystal conducts best. With the transitions between bands, the lowest plasmon lies at 9.91 eV, where that polarisation's ε₁ rises through zero and ε₂, with the free electrons' part, is 0.73.", "For light polarised in the direction in which the crystal conducts best, the ε₂ of the transitions between bands is already over 1 at 0.3 eV, the lowest energy that is looked at, so no onset is given. A clear window, in which it stays under 1 just above the plasmon, is looked for only where the plasmon lies under 5 eV.", "At 633 nm, by axis, ε is −11 + 15i at 15° from a, −11 + 17i along b and 1.1 + 18i at 57° from c. Depending on the polarisation, the reflectance runs from 51 to 67%, a contrast of 16 points.", "The absorption of a small sphere of it in water has no strong, clear peak between 0.5 and 5 eV, but rises to 127 μm² per μm³ by 5 eV. The sphere's plasmon needs ε₁ near −3.5 and a small ε₂.", "From 1.56 eV to 2.09 eV, ε₁ is negative for one polarisation and positive for another, and that is the widest of several such stretches. But to count as hyperbolic it has to be larger in size than ε₂ in both, and no such range is 0.05 eV wide. Within that stretch it comes nearest at 1.88 eV, where ε is −12 + 17i at 14° from a and 1.2 + 17i at 56° from c.", "The remaining notes are on the crystal's structure and ground state.", "The crystal's relaxation moved far from the starting structure."]}, "run_times": {"this_property": ["r²SCAN single point with independent-particle optics (10 atoms, 288 k-points, 144-point k-mesh for the optics, 139 bands, k·p interpolation between the k-points): 54 s on 16 vCPUs (AMD EPYC)."]}}